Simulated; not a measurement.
{"title": "Ga in place of Si, by its depth in H-covered Si(001)-2×1, strained by −3.0% in its plane", "sort": "surface segregation", "process": "epitaxy on Si from the vapour, or its doping, pretreatment or contamination", "equation": "Ga (deep) + Si (shallow) → Ga (shallow) + Si (deep)", "surface": "H-covered Si(001)-2×1, strained by −3.0% in its plane: rows of dimers, eight to a cell. Each dangling bond bears H.", "series": [{"series": "surface segregation, as the dopant changes (crystal: Si; face: (001)-2×1; cover: H; strain: strained by −3.0% in its plane)", "what_changes": "the dopant", "here": "Ga"}, {"series": "surface segregation, as the strain changes (dopant: Ga; crystal: Si; face: (001)-2×1; cover: H)", "what_changes": "the strain", "here": "strained by −3.0% in its plane"}, {"series": "surface segregation, as the cover changes (dopant: Ga; crystal: Si; face: (001)-2×1; strain: strained by −3.0% in its plane)", "what_changes": "the cover", "here": "H"}], "method": {"slab": "The slab has 14 atomic layers, and was built, before its strain, at the bulk's r²SCAN+rVV10 lattice constants. Its lowest two layers are held, as is the underside's ending of H. The top's reconstruction and cover were chosen, and weren't tested against others. The dopant was relaxed from the lattice's sites. No other form, such as an interstitial, was searched for. For this record DFT relaxed all but the 64 held atoms of the slab's 272 (GaSi₂₂₃H₄₈), in a periodic cell of 14.91 by 14.91 Å at 90° (2.22 nm²) that is 32.5 Å high. Any DFT that went into making the slab beforehand, as for its lattice constants, was done in our DFT code, another plane-wave PAW code.", "dft": "Plane-wave PAW DFT in VASP 6.6.1, with a cutoff of 500 eV, the single k-point (0.25, 0.25), Gaussian smearing of 0.02 eV and a dipole correction. Each gas is one molecule in a box, at the same cutoff. The PAW datasets are VASP's Ga_d, H_GW and Si, whose projectors are applied in real space on slabs. Structures were converged on r²SCAN+rVV10's own forces, to 0.03 eV/Å unless a doubt says otherwise, by our optimiser, in which a learned potential only chooses the next point. Each energy is then a single point from a fresh start, with its total moment held at a whole number. Where a closed shell on a slab had orbitals that polarise easily, or a narrow gap, a start with opposed moments was tried too, and a triplet if that won, if the gap was narrow or, in r²SCAN+rVV10, if one atom had filled and empty levels close together. A molecule with a small gap was tried at other total moments. Other methods began from r²SCAN+rVV10's moments, and on a slab kept an open shell's total. The lowest state is given, and that search can miss a lower one. The values in HSE06-D3(BJ), rev-vdW-DF2 and RPBE are such single points on r²SCAN+rVV10's structures, and not those methods' own minima or saddles. RPBE has no dispersion term, so can put a state that dispersion binds, as it does a large adsorbed molecule, far too high. The values on a finer k-mesh are single points on the same structures. Short launches in RPBE start each run, seed its spins, and print the charges of r²SCAN+rVV10's orbitals, which they then hold still. Their energies and forces, of which VASP can warn, aren't used.", "search": "Each slab was relaxed by DFT from the built lattice, with no search for rebuilt forms, so a lower form may exist."}, "known_errors": ["This sort of step missed our check against measurements. Against 6 measured segregation enthalpies on Si(001) and Ge(001), r²SCAN+rVV10 was off by 0.29 eV on average (53% of their mean size), and too low in 4. On the same structures the error was 0.30 eV (53%) in HSE06-D3(BJ), 0.26 eV (47%) in rev-vdW-DF2, 0.28 eV (51%) in RPBE. Of 9 differences over 0.3 eV between those cases, r²SCAN+rVV10 had the right sign in 8, and was off by 0.39 eV (72%) on average. The references are all one laboratory's, from growth that may not have reached equilibrium, and no compound was checked. These checks, and any counts of repeated searches, are from calculations in our DFT code, another code. On our DFT code's structures for 81 cases, VASP's barriers and energies differed from that code's by a mean 0.016 eV in r²SCAN+rVV10 (1.4% of their mean size), by 0.009 eV or less in HSE06-D3(BJ) and RPBE (under 1%), and by 0.031 eV in rev-vdW-DF2 (3%). In the 38 quickest of 64 cases that were repeated whole, r²SCAN+rVV10's values differed by a median 0.013 eV (1%). But three of those searches ended with another path or site, and had values up to fourfold, or 1.5 eV, apart.", "In our DFT code, a finer k-mesh moved barriers and reaction energies by under 0.01 eV on average (under 1%), and by 0.17 eV at most.", "Segregation energies can depend more on the k-mesh than that average, where the dopant gives a carrier. A dopant can also give its carrier to the surface's own states, and its energy then needn't have levelled off by the deep reference's layer. Those tests were in our DFT code.", "Energies are electronic ones, extrapolated to no smearing, with no zero-point, thermal or entropy terms and no spin–orbit coupling. They hold for this slab and coverage, and the slab's size wasn't varied for this case."], "values": [{"quantity": "segregation energy to the top atomic layer", "definition": "The neutral slab's energy with the Ga atom there, less that with it in the ninth atomic layer, so it's negative where the shallower site is favoured. There is one Ga atom to 222 Å² of the face, so neither state is the dilute bulk's. In a covered site the Ga atom starts bonded to that site's H.", "eV": {"r²SCAN+rVV10": 0.01, "HSE06-D3(BJ)": -0.08, "rev-vdW-DF2": -0.05, "RPBE": -0.08, "r²SCAN+rVV10 on a finer k-mesh": 0.13}, "agreement": "The slab's 3 methods with dispersion lie on both sides of zero, and span 0.09 eV."}, {"quantity": "segregation energy to the second atomic layer", "definition": "As for the value before, at this site.", "eV": {"r²SCAN+rVV10": 0.05, "HSE06-D3(BJ)": 0.01, "rev-vdW-DF2": 0.02, "RPBE": 0.02, "r²SCAN+rVV10 on a finer k-mesh": 0.1}, "agreement": "The slab's 3 methods with dispersion agree on the sign, and span 0.04 eV."}, {"quantity": "segregation energy to the third atomic layer (between the dimer rows)", "definition": "As for the value before, at this site.", "eV": {"r²SCAN+rVV10": -0.15, "HSE06-D3(BJ)": -0.18, "rev-vdW-DF2": -0.16, "RPBE": -0.18, "r²SCAN+rVV10 on a finer k-mesh": -0.08}, "agreement": "The slab's 3 methods with dispersion agree on the sign, and span 0.03 eV, or 20% of r²SCAN+rVV10's value. RPBE, without dispersion, has the same sign as r²SCAN+rVV10."}, {"quantity": "segregation energy to the third atomic layer (under a dimer row)", "definition": "As for the value before, at this site.", "eV": {"r²SCAN+rVV10": 0.15, "HSE06-D3(BJ)": 0.15, "rev-vdW-DF2": 0.14, "RPBE": 0.13, "r²SCAN+rVV10 on a finer k-mesh": 0.22}, "agreement": "The slab's 3 methods with dispersion agree on the sign, and span 0.01 eV, or 7% of r²SCAN+rVV10's value. RPBE, without dispersion, has the same sign as r²SCAN+rVV10."}, {"quantity": "segregation energy to the fourth atomic layer (between the dimer rows)", "definition": "As for the value before, at this site.", "eV": {"r²SCAN+rVV10": -0.08, "HSE06-D3(BJ)": -0.1, "rev-vdW-DF2": -0.09, "RPBE": -0.11, "r²SCAN+rVV10 on a finer k-mesh": -0.06}, "agreement": "The slab's 3 methods with dispersion agree on the sign, and span 0.02 eV. RPBE, without dispersion, has the same sign as r²SCAN+rVV10."}, {"quantity": "segregation energy to the fourth atomic layer (under a dimer row)", "definition": "As for the value before, at this site.", "eV": {"r²SCAN+rVV10": 0.17, "HSE06-D3(BJ)": 0.17, "rev-vdW-DF2": 0.16, "RPBE": 0.16, "r²SCAN+rVV10 on a finer k-mesh": 0.2}, "agreement": "The slab's 3 methods with dispersion agree on the sign, and span 0.01 eV, or 6% of r²SCAN+rVV10's value. RPBE, without dispersion, has the same sign as r²SCAN+rVV10."}, {"quantity": "segregation energy to the sixth atomic layer", "definition": "As for the value before, at this site.", "eV": {"r²SCAN+rVV10": 0.01, "HSE06-D3(BJ)": 0.01, "rev-vdW-DF2": 0.0, "RPBE": 0.0, "r²SCAN+rVV10 on a finer k-mesh": 0.01}, "agreement": "The slab's 3 methods with dispersion span 0.01 eV."}, {"quantity": "segregation energy to the top atomic layer, with that site's H gone to the gas as ½ H₂", "definition": "The energy of the slab with a bare Ga atom in its top layer and of half a H₂ molecule, less that of the wholly covered slab with the Ga atom in the ninth atomic layer.", "eV": {"r²SCAN+rVV10": -0.03, "HSE06-D3(BJ)": -0.31, "rev-vdW-DF2": -0.05, "RPBE": -0.14, "r²SCAN+rVV10 on a finer k-mesh": 0.11}, "agreement": "The slab's 3 methods with dispersion agree on the sign, and span 0.28 eV."}], "notes": ["HSE06-D3(BJ)'s values, and any that build on them, are less sure for the state “Ga in the top atomic layer”, the state “Ga in the second atomic layer”, the state “Ga in the third atomic layer (between the dimer rows)”, the state “Ga in the third atomic layer (under a dimer row)”, the state “Ga in the fourth atomic layer (between the dimer rows)”, the state “Ga in the fourth atomic layer (under a dimer row)”, the state “Ga in the sixth atomic layer” and the state “Ga in the ninth atomic layer”, where r²SCAN+rVV10's gap is under 0.3 eV, since exact exchange on so few k-points can open a false gap.", "HSE06-D3(BJ)'s exact exchange is on VASP's coarser grid (PRECFOCK = Fast). "], "states": {"about": "All of these are r²SCAN+rVV10's, unless a key names another method. An atom's number is its place in the cell, and a bonded neighbour is any atom within about 1.3 times the sum of the covalent radii, which at a saddle can be a mere contact. An atom's moment is that within its Voronoi cell. A slab's gap and edges are those of the whole thin slab at its k-points, surface states and underside included, so they aren't the material's own. Those points omit Γ, so they can overstate even the slab's gap, and serve only to compare states. Where a molecule has no bound empty level, its LUMO is a state of its box. The dipole is the whole cell's, and is positive where its positive end is on top. Bader's charges are left out where their basins were doubtful, and on a slab with covalent bonds between like atoms, where their signs can mislead. Hirshfeld's are on another scale, and are usually several times smaller. ", "each": [{"state": "Ga in the top atomic layer", "formula": "GaSi₂₂₃H₄₈", "forms_relaxed_by_dft": 1, "bonded_neighbours_Å": {"Ga11": "H271 1.55, Si12 2.44, Si23 2.46, Si27 2.46"}, "hirshfeld_charges_e": {"Ga11": 0.08}, "moments_muB": {"cell": 1.0, "Si23": 0.14, "Si27": 0.14, "Ga11": 0.11}, "gap_eV": {"r²SCAN+rVV10": 0.21, "HSE06-D3(BJ)": 0.45}, "band_edges_from_the_vacuum_eV": {"r²SCAN+rVV10": {"highest_filled": -5.01, "lowest_empty": -4.79}, "HSE06-D3(BJ)": {"highest_filled": -5.21, "lowest_empty": -4.76}}, "dipole_e_Å": 0.08, "positions_Å": "Ga11 8.17 7.45 25.22; Si12 10.60 7.46 25.00; Si23 7.54 5.66 23.65; Si27 7.54 9.25 23.64; H271 7.46 7.45 26.60"}, {"state": "Ga in the second atomic layer", "formula": "GaSi₂₂₃H₄₈", "forms_relaxed_by_dft": 1, "bonded_neighbours_Å": {"Ga23": "Si38 2.35, Si39 2.38, Si11 2.41, Si7 2.41"}, "hirshfeld_charges_e": {"Ga23": 0.0}, "moments_muB": {"cell": 1.0, "Si11": 0.12, "Si7": 0.12}, "gap_eV": {"r²SCAN+rVV10": 0.11, "HSE06-D3(BJ)": 0.27}, "band_edges_from_the_vacuum_eV": {"r²SCAN+rVV10": {"highest_filled": -4.92, "lowest_empty": -4.81}, "HSE06-D3(BJ)": {"highest_filled": -5.11, "lowest_empty": -4.84}}, "dipole_e_Å": 0.19, "positions_Å": "Si7 8.20 3.70 25.04; Si11 8.19 7.49 25.04; Ga23 7.50 5.60 23.73; Si38 5.56 5.60 22.40; Si39 9.29 5.59 22.16"}, {"state": "Ga in the third atomic layer (between the dimer rows)", "formula": "GaSi₂₂₃H₄₈", "forms_relaxed_by_dft": 1, "bonded_neighbours_Å": {"Ga38": "Si23 2.35, Si22 2.35, Si54 2.42, Si58 2.42"}, "hirshfeld_charges_e": {"Ga38": 0.01}, "moments_muB": {"cell": 1.0}, "gap_eV": {"r²SCAN+rVV10": 0.12, "HSE06-D3(BJ)": 0.29}, "band_edges_from_the_vacuum_eV": {"r²SCAN+rVV10": {"highest_filled": -4.92, "lowest_empty": -4.8}, "HSE06-D3(BJ)": {"highest_filled": -5.14, "lowest_empty": -4.85}}, "dipole_e_Å": 0.11, "positions_Å": "Si22 3.60 5.60 23.73; Si23 7.58 5.59 23.73; Ga38 5.59 5.59 22.48; Si54 5.59 3.74 20.93; Si58 5.59 7.44 20.92"}, {"state": "Ga in the third atomic layer (under a dimer row)", "formula": "GaSi₂₂₃H₄₈", "forms_relaxed_by_dft": 1, "bonded_neighbours_Å": {"Ga39": "Si24 2.36, Si23 2.36, Si55 2.38, Si59 2.38"}, "hirshfeld_charges_e": {"Ga39": 0.0}, "moments_muB": {"cell": 1.0}, "gap_eV": {"r²SCAN+rVV10": 0.13, "HSE06-D3(BJ)": 0.32}, "band_edges_from_the_vacuum_eV": {"r²SCAN+rVV10": {"highest_filled": -4.97, "lowest_empty": -4.85}, "HSE06-D3(BJ)": {"highest_filled": -5.2, "lowest_empty": -4.88}}, "dipole_e_Å": 0.06, "positions_Å": "Si23 7.51 5.60 23.75; Si24 11.13 5.59 23.75; Ga39 9.32 5.59 22.23; Si55 9.32 3.74 20.74; Si59 9.32 7.44 20.74"}, {"state": "Ga in the fourth atomic layer (between the dimer rows)", "formula": "GaSi₂₂₃H₄₈", "forms_relaxed_by_dft": 1, "bonded_neighbours_Å": {"Ga58": "Si74 2.36, Si75 2.36, Si38 2.40, Si42 2.40"}, "hirshfeld_charges_e": {"Ga58": 0.0}, "moments_muB": {"cell": 1.0}, "gap_eV": {"r²SCAN+rVV10": 0.09, "HSE06-D3(BJ)": 0.23}, "band_edges_from_the_vacuum_eV": {"HSE06-D3(BJ)": {"highest_filled": -5.06, "lowest_empty": -4.84}}, "dipole_e_Å": 0.22, "positions_Å": "Si38 5.60 5.59 22.46; Si42 5.58 9.32 22.46; Ga58 5.59 7.45 20.95; Si74 3.75 7.47 19.47; Si75 7.42 7.45 19.47"}, {"state": "Ga in the fourth atomic layer (under a dimer row)", "formula": "GaSi₂₂₃H₄₈", "forms_relaxed_by_dft": 1, "bonded_neighbours_Å": {"Ga59": "Si76 2.32, Si75 2.32, Si39 2.36, Si43 2.36"}, "hirshfeld_charges_e": {"Ga59": -0.01}, "moments_muB": {"cell": 1.0}, "gap_eV": {"r²SCAN+rVV10": 0.09, "HSE06-D3(BJ)": 0.24}, "band_edges_from_the_vacuum_eV": {"HSE06-D3(BJ)": {"highest_filled": -5.07, "lowest_empty": -4.83}}, "dipole_e_Å": 0.17, "positions_Å": "Si39 9.33 5.59 22.20; Si43 9.31 9.33 22.20; Ga59 9.32 7.46 20.75; Si75 7.38 7.47 19.47; Si76 11.26 7.44 19.47"}, {"state": "Ga in the sixth atomic layer", "formula": "GaSi₂₂₃H₄₈", "forms_relaxed_by_dft": 1, "bonded_neighbours_Å": {"Ga87": "Si102 2.34, Si103 2.35, Si71 2.36, Si75 2.37"}, "hirshfeld_charges_e": {"Ga87": -0.01}, "moments_muB": {"cell": 1.0}, "gap_eV": {"r²SCAN+rVV10": 0.07, "HSE06-D3(BJ)": 0.2}, "band_edges_from_the_vacuum_eV": {"HSE06-D3(BJ)": {"highest_filled": -5.02, "lowest_empty": -4.82}}, "dipole_e_Å": 0.22, "positions_Å": "Si71 7.42 3.72 19.53; Si75 7.38 7.47 19.53; Ga87 7.42 5.59 18.08; Si102 5.57 5.61 16.65; Si103 9.34 5.57 16.72"}, {"state": "Ga in the ninth atomic layer", "formula": "GaSi₂₂₃H₄₈", "forms_relaxed_by_dft": 1, "bonded_neighbours_Å": {"Ga139": "Si122 2.34, Si123 2.35, Si151 2.36, Si155 2.36"}, "hirshfeld_charges_e": {"Ga139": -0.01}, "moments_muB": {"cell": 1.0}, "gap_eV": {"r²SCAN+rVV10": 0.07, "HSE06-D3(BJ)": 0.19}, "band_edges_from_the_vacuum_eV": {"HSE06-D3(BJ)": {"highest_filled": -5.0, "lowest_empty": -4.81}}, "dipole_e_Å": 0.29, "positions_Å": "Si122 5.57 7.48 15.33; Si123 9.34 7.44 15.38; Ga139 7.48 7.45 13.95; Si151 7.48 5.59 12.51; Si155 7.45 9.33 12.51"}, {"state": "Ga in the top atomic layer, without that site's H", "formula": "GaSi₂₂₃H₄₇", "forms_relaxed_by_dft": 1, "bonded_neighbours_Å": {"Ga11": "Si23 2.34, Si27 2.34, Si12 2.41"}, "hirshfeld_charges_e": {"Ga11": 0.14}, "gap_eV": {"r²SCAN+rVV10": 1.11, "HSE06-D3(BJ)": 1.53}, "band_edges_from_the_vacuum_eV": {"r²SCAN+rVV10": {"highest_filled": -4.82, "lowest_empty": -3.71}, "HSE06-D3(BJ)": {"highest_filled": -5.04, "lowest_empty": -3.52}}, "dipole_e_Å": 0.33, "positions_Å": "Ga11 8.31 7.46 24.68; Si12 10.70 7.46 24.97; Si23 7.49 5.51 23.67; Si27 7.49 9.40 23.67"}, {"state": "H₂ in the gas", "formula": "H₂", "bonded_neighbours_Å": {"H1": "H2 0.74"}, "hirshfeld_charges_e": {"H1": 0.0}, "homo_lumo_gap_eV": {"r²SCAN+rVV10": 10.86, "HSE06-D3(BJ)": 11.46}}]}, "run_times": ["r²SCAN+rVV10 relaxation in VASP, with the learned potential PET-MAD choosing the steps, 9 runs (271 to 272 atoms): 3,367 to 12,410 s each on 32 vCPUs (AMD EPYC, Intel Xeon).", "r²SCAN+rVV10 single point in VASP, after a rough start in RPBE, 18 runs (271 to 272 atoms): 1,594 to 41,032 s each on 32 vCPUs (AMD EPYC, Intel Xeon).", "r²SCAN+rVV10 relaxation of a molecule in VASP, with the learned potential PET-MAD choosing the steps (2 atoms): 67 s on 8 vCPUs (AMD EPYC).", "r²SCAN+rVV10 single point of a molecule in VASP, after a rough start in RPBE, 2 runs (2 atoms): 39 to 107 s each on 8 vCPUs (AMD EPYC, Intel Xeon).", "rev-vdW-DF2 single point in VASP, after a rough start in RPBE, 9 runs (271 to 272 atoms): 1,075 to 4,438 s each on 32 vCPUs (AMD EPYC, Intel Xeon).", "RPBE single point in VASP, after a rough start in RPBE, 9 runs (271 to 272 atoms): 398 to 2,369 s each on 32 vCPUs (AMD EPYC, Intel Xeon).", "HSE06-D3(BJ) single point in VASP, after a rough start in RPBE, 9 runs (271 to 272 atoms): 5,536 to 53,848 s each on 32 vCPUs (AMD EPYC, Intel Xeon).", "a run of VASP that needed more memory, 7 runs (272 atoms): 21 to 39 s each on 32 vCPUs (AMD EPYC, Intel Xeon).", "a single point in VASP, with no result as it ran out of memory: 40 s on 32 vCPUs (Intel Xeon).", "rev-vdW-DF2 single point of a molecule in VASP, after a rough start in RPBE (2 atoms): 34 s on 8 vCPUs (AMD EPYC).", "RPBE single point of a molecule in VASP, after a rough start in RPBE (2 atoms): 19 s on 8 vCPUs (AMD EPYC).", "HSE06-D3(BJ) single point of a molecule in VASP, after a rough start in RPBE (2 atoms): 26 s on 8 vCPUs (AMD EPYC)."]}